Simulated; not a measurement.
{"formula": "ScIr2", "space_group": "Fd-3m", "property": "surface energy and work function", "of": {"face": "(1 1 1)", "termination": "half a plane of Ir, with Sc at 0.53 Å beneath it as cut"}, "method": {"name": "r²SCAN on a slab", "program": "dft", "known_error": "In our r²SCAN tests, work functions were 0.2 eV too low on average and up to 0.7 (37 faces of 16 crystals), and five elements' mean surface energies within 21% of measurement; compounds' are untested."}, "notes": ["The surface stress is rough: in our test on one face of a metal, it went from 0.8 to 1.9 N/m with the mesh and the thickness.", "The cut leaves half of one plane on each side, and a face that ends in a whole plane can have very different values.", "The cut breaks 38.4 Sc–Ir (3.05 Å), 12.8 Ir–Ir (2.60 Å) and 12.8 Sc–Sc (3.19 Å) bonds per nm², for the two new faces together.", "The slab is bare and stoichiometric. A learned potential (PET-OMat) chose its cut and starting positions, from which r²SCAN relaxed it, with its middle held. A reconstruction may have been missed, and no other thickness was tried.", "The values leave out spin–orbit coupling.", "The remaining notes are on the crystal's structure and ground state.", "A real form can lie above another if it is made at high pressure or temperature. DFT can also misrank two forms, as r²SCAN puts rutile above anatase, and hcp Co above bcc."], "caution": "The crystal's structure or ground state is in some doubt; see the notes after the results.", "structure": {"origin_choice": 2, "cell": {"a": 7.359}, "sites": [["Sc", "8a", 0.125, 0.125, 0.125], ["Ir", "16d", 0.5, 0.5, 0.5]], "relaxed_in": "r²SCAN", "starting_structure": "a measured one from the Crystallography Open Database", "slab": {"atoms": 48, "thickness_A": 17.0, "surface_cell": {"a": 5.2, "b": 9.01, "gamma": 90.0}}}, "values": {"surface_energy_J_per_m2": 2.3, "work_function_eV": 3.32, "tensile_surface_stress_averaged_over_directions_N_per_m": 2.4, "outer_atoms_move_out_from_slab_middle_A": {"Ir": -0.02}}, "ground_state": {"method": "r²SCAN", "program": "dft", "energy_above_hull_meV_per_atom": 37, "magnetic_order": "none"}, "notes_on_the_results": {"notes": ["Another cut of this face gives 2.4 J/m², as the mean of its two sides.", "Another cut of this face gives 2.27 J/m², as the mean of its two sides.", "The remaining notes are on the crystal's structure and ground state.", "The crystal lies 37 meV per atom above another structure of this formula, one from OQMD in space group P6_3/mmc."]}, "run_times": {"this_property": ["The learned potential PET-OMat, first guess at the structure, which DFT may not use (6 atoms): 9 s on 4 vCPUs (AMD EPYC).", "The learned potential PET-OMat, screening and relaxations of candidate slabs, 4 runs (at most 112 atoms): from 62 s (1 face) to 4.0 min (7 faces) on 16 vCPUs, summing to 7.9 min.", "r²SCAN relaxation in a fixed cell, 9 runs (cell with vacuum): from 13 s (24 atoms, 49 k-points, 5 steps) to 3.0 min (60 atoms, 21 k-points, 6 steps) on 16 vCPUs, summing to 10 min.", "r²SCAN single point, 11 runs: from 14 s (24 atoms, 121 k-points, cell with vacuum) to 97 s (12 atoms, 1,100 k-points) on 16 vCPUs, summing to 9.2 min.", "r²SCAN single point, 4 runs: from 34 s (6 atoms, 1,936 k-points) to 2.8 min (12 atoms, 1,056 k-points) on 4 vCPUs, summing to 4.9 min.", "r²SCAN single point (48 atoms, 66 k-points, cell with vacuum): 6 s on one H100 GPU.", "Together these used 7.6 vCPU-hours and 6 s of an H100.", "These runs were for 9 cuts of its faces together."]}}